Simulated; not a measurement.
{"formula": "Cu4Te5O12Cl4", "space_group": "P4/n", "property": "band gap and magnetic moments under pressure", "method": {"name": "r²SCAN, from cells of slightly less and more volume with the shape and atoms relaxed, at 0 K", "program": "dft", "known_error": "In our tests of r²SCAN on nine mostly stiff crystals without moments, the gap's dE/d ln V was on average 1.0 eV from the measured one and its dE/dP 7 meV per GPa, though a soft crystal's error per GPa can be many times that, and those tests say nothing of a magnet's slopes."}, "notes": ["The slopes leave out spin–orbit coupling, which can change them.", "The remaining notes are on the crystal's structure and ground state.", "r²SCAN can choose the wrong magnetic order, or give one to a crystal that really has none."], "caution": "Some of these results are doubtful; see the notes after them.", "structure": {"origin_choice": 2, "cell": {"a": 11.437, "c": 6.335}, "sites": [["Cu", "8g", 0.0951, 0.7435, 0.1492], ["Te", "2c", 0.25, 0.25, 0.135], ["Te", "8g", 0.0215, 0.6759, 0.6302], ["Cl", "8g", 0.054, 0.3838, 0.8346], ["O", "8g", 0.0779, 0.7881, 0.4399], ["O", "8g", 0.096, 0.2143, 0.2712], ["O", "8g", 0.1286, 0.716, 0.8534]], "relaxed_in": "r²SCAN", "starting_structure": "a calculated one from the Materials Project"}, "values": {"gap_slope_with_pressure_meV_per_GPa": 9.3, "gap_slope_with_log_volume_eV": -0.43, "least_direct_gap_slope_with_log_volume_eV": -0.39, "log_moment_slope_with_log_volume": 0.11, "hydrostatic_bulk_modulus_GPa": 45.9}, "ground_state": {"method": "r²SCAN", "program": "dft", "energy_above_hull_meV_per_atom": 0, "band_gap_eV": 1.5, "band_gap_with_spin_orbit_eV": 1.49, "magnetic_order": "antiferromagnetic"}, "notes_on_the_results": {"notes": ["With 2% less and more volume (steps of 0.02 in ln V), and the shape and atoms relaxed, in the same magnetic order, the pressure changes by +0.97 and −0.87 GPa, which is a bulk modulus of 45.9 GPa. Each 1% of volume changes a by 0.46% and c by 0.08%.", "The r²SCAN gap changes by +8 meV when squeezed and by −9 meV when stretched, so dE/d ln V is −0.43 eV and dE/dP is 9.3 meV per GPa.", "The least direct gap changes by +7 meV when squeezed and by −8 meV when stretched, so its dE/d ln V is −0.39 eV and its dE/dP is 8.5 meV per GPa.", "The integral of the spin density's size, which is 0.16 μB per atom, changes by −0.23% when squeezed and by +0.22% when stretched, so d ln m/d ln V is 0.11.", "A slope of under 1 eV in the volume is within the method's error, so even its sign is unsure.", "The remaining notes are on the crystal's structure and ground state.", "Without a U, the gap in r²SCAN of a compound with moments on an open d shell can be several times too narrow."]}, "run_times": {"this_property": ["r²SCAN relaxation in a fixed cell, 5 runs (100 atoms, 36 k-points, spin-polarised): from 2.8 min (2 steps) to 8.5 min (7 steps) on 16 vCPUs (Intel Xeon), summing to 28 min.", "r²SCAN single point with band energies, 3 runs (100 atoms, 36 k-points, spin-polarised): from 5.3 min (bands at 44 k-points) to 13 min (bands at 45 k-points) on 16 vCPUs (Intel Xeon), summing to 25 min.", "Together these used 14 vCPU-hours."]}}